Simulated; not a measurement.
{"formula": "BaSrSn", "space_group": "Pnma", "property": "effective masses", "method": {"name": "r²SCAN without spin–orbit coupling or phonons, as the bare bands' conductivity masses, averaged over each edge's carriers at 300 K", "program": "The DFT code and BoltzTraP2 26.3.1", "known_error": "In our tests against HSE06 with spin–orbit coupling, r²SCAN's mean masses were 8% off for the electrons of 12 semiconductors and 13% off for the holes of nine, which were mostly too light."}, "notes": ["A carrier's mass is the harmonic mean over directions.", "The distance to the next band is the least at one k-point, among the states within 0.1 eV of the edge.", "Coordinates of k are in the reciprocal axes of the conventional cell."], "caution": "The crystal's structure or ground state is in some doubt; see the notes after the results.", "structure": {"cell": {"a": 8.239, "b": 5.645, "c": 10.618}, "sites": [["Ba", "4c", 0.1676, 0.25, 0.0782], ["Sr", "4c", 0.0168, 0.25, 0.6801], ["Sn", "4c", 0.2336, 0.25, 0.3985]], "relaxed_in": "r²SCAN", "starting_structure": "a calculated one from the Open Quantum Materials Database"}, "values": {"electron_mass_mₑ": 0.33, "electron_masses_by_direction_mₑ": {"along a": 0.29, "along c": 0.31, "along b": 0.42}, "electron_density_of_states_mass_mₑ": 0.51, "effective_density_of_conduction_states_at_300_K_per_cm3": 9.1e+18, "conduction_bottom_at": "near k = (0, 0.37, 0)", "distance_to_the_next_conduction_band_eV": 0.2, "hole_mass_mₑ": 0.44, "hole_masses_by_direction_mₑ": {"along a": 0.22, "along b": 0.78, "along c": 1.1}, "hole_density_of_states_mass_mₑ": 0.91, "effective_density_of_valence_states_at_300_K_per_cm3": 2.2e+19, "valence_top_at": "near k = (0, 0.1, 0)", "distance_to_the_next_valence_band_eV": 0.29}, "ground_state": {"method": "r²SCAN", "program": "dft", "energy_above_hull_meV_per_atom": 73, "magnetic_order": "none"}, "notes_on_the_results": {"notes": ["The remaining notes are on the crystal's structure and ground state.", "The crystal lies 73 meV per atom above another structure of this formula, one built by analogy with a form of BaCaSn, in space group Pnma too but with its atoms arranged differently.", "In r²SCAN, a gap as narrow as this crystal's is often half the real one, or less."]}, "run_times": {"this_property": ["r²SCAN single point with band energies, 2 runs (12 atoms, 48 k-points): 14 s (bands at 1 k-point) and 28 s (bands at 28 k-points) on 4 vCPUs (AMD EPYC).", "r²SCAN single point with band energies, 5 runs (12 atoms, 48 k-points): from 13 s (bands at 146 k-points) to 30 s (bands at 320 k-points) on 16 vCPUs (AMD EPYC), summing to 1.9 min.", "BoltzTraP2, band interpolation and Boltzmann transport (12 atoms, 7 bands, 628 irreducible k-points): 9 s on 4 vCPUs (Intel Xeon).", "Together these used 35 vCPU-minutes."]}}